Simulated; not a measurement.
{"formula": "Ba2PdAg3Sn4", "space_group": "P-4m2", "property": "electric field gradients and quadrupole couplings", "method": {"name": "r²SCAN", "program": "our DFT code", "known_error": "In our tests on 74 crystals, 83 quadrupole couplings of various elements lay typically 10% from the measured ones, and within 25% four times in five, though small ones can be far off."}, "notes": ["The gradients are for atoms at rest. Vzz is the tensor's principal value of largest size. A coupling is the size of eQVzz/h, for the isotope's tabulated quadrupole moment Q (Stone, IAEA, INDC(NDS)-0833, 2021). A site's number counts its element's sites in the structure's order.", "Spin–orbit coupling is left out, which can move the gradients at and beside Sn. In our tests it moved some heavy elements' by next to nothing, and Bi's in Bi₂Se₃ by over half.", "The gradient at Pd is what is left of large parts that cancel. In our repeats of gradients over 0.3 × 10²¹ V/m² that passed our other checks, our DFT code's and VASP's sizes differed by over a quarter at 3 of 36 sites of Pd and 12 of 55 of Pt."], "caution": "Some of these results are doubtful; see the notes after them.", "values": {"sites": {"Ba": {"Vzz_1e21_V_per_m2": 1.09, "asymmetry": 0.58, "Vzz_axis": "along c", "isotope": "137Ba", "quadrupole_coupling_size_MHz": 6.24, "highest_NQR_line_MHz": 3.29}, "Pd": {"Vzz_1e21_V_per_m2": 2.75, "asymmetry": 0.0, "isotope": "105Pd", "quadrupole_coupling_size_MHz": 43.8, "highest_NQR_line_MHz": 13.2}, "Ag1": {"Vzz_1e21_V_per_m2": 2.29, "asymmetry": 0.0}, "Ag2": {"Vzz_1e21_V_per_m2": -0.83, "asymmetry": 0.59}, "Sn1": {"Vzz_1e21_V_per_m2": -17.9, "asymmetry": 0.0}, "Sn2": {"Vzz_1e21_V_per_m2": -17.4, "asymmetry": 0.0}, "Sn3": {"Vzz_1e21_V_per_m2": 2.66, "asymmetry": 0.52}}}, "structure": {"cell": {"a": 4.823, "c": 11.322}, "sites": [["Ba", "2g", 0, 0.5, 0.243], ["Pd", "1a", 0, 0, 0], ["Ag", "1b", 0.5, 0.5, 0], ["Ag", "2g", 0, 0.5, 0.6376], ["Sn", "1c", 0.5, 0.5, 0.5], ["Sn", "1d", 0, 0, 0.5], ["Sn", "2g", 0, 0.5, 0.8851]], "relaxed_in": "r²SCAN", "starting_structure": "a calculated one from the Alexandria database"}, "ground_state": {"method": "r²SCAN", "program": "our DFT code", "energy_above_hull_meV_per_atom": 38, "magnetic_order": "none"}, "notes_on_the_results": {"notes": ["At Ba, a coarser mesh of k-points changes the gradient by 6%.", "At Pd, Ag1, Ag2, Sn1, Sn2 and Sn3, a coarser mesh of k-points may change the gradient by up to a quarter, or by 0.04 × 10²¹ V/m² where it is small."]}, "run_times": {"this_property": ["Our DFT code, r²SCAN single point with electric field gradients, 2 runs (10 atoms): 13 s (726 k-points) and 28 s (1,440 k-points) on 16 vCPUs (AMD EPYC)."]}}